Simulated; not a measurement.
{"formula": "EuO", "space_group": "Fm-3m", "property": "sound speeds, the Debye temperature, and rough estimates of the thermal conductivity", "method": {"name": "Christoffel's equation for sound, starting from the crystal as relaxed in r²SCAN+rVV10", "program": "dft", "run_in": "r²SCAN+rVV10", "by_quantity": ["Debye temperature, longitudinal speed of sound, transverse speed of sound: r²SCAN+rVV10, from the elastic constants"], "in_general": "The elastic constants, from strained cells in the ground state's own method, give the speeds and the Debye temperature. Cahill's model gives the conductivity of a glass, and Slack's formula a rough one for the crystal, with no scattering calculated and the anharmonicity guessed from Poisson's ratio. In our test on 51 measured crystals, with r²SCAN's elastic constants, Slack's was typically off by a factor of 2.6, either way. The ground state's own program gives the stresses. Our own scripts fit the elastic constants to them, and apply the published formulas.", "caveats": ["The ground state's runs didn't search the filling of the open d or f shell, so a state of lower energy, perhaps with a gap, may have been missed."]}, "structure": {"cell": {"a": 5.021}, "sites": [["Eu", "4a", 0, 0, 0], ["O", "4b", 0.5, 0.5, 0.5]], "relaxed_in": "r²SCAN+rVV10", "starting_structure": "a measured one from the Crystallography Open Database"}, "values": {"longitudinal_sound_speed_of_a_polycrystal_in_km/s": 4.77, "shear_sound_speed_of_a_polycrystal_in_km/s": 2.77, "Debye_mean_of_the_sound_speeds_in_km/s": 3.05, "highest_sound_speed_in_any_direction_in_km/s": 5.13, "lowest_sound_speed_in_any_direction_in_km/s": 2.5, "acoustic_impedance_of_a_polycrystal_in_MRayl": 42.0, "Debye_temperature_from_the_elastic_constants_in_K": 362, "least_lattice_thermal_conductivity_at_300_K_by_Cahill's_model_in_W/(m_K)": 0.83, "lattice_thermal_conductivity_at_300_K_by_Slack's_formula_in_W/(m_K)": null}, "notes_on_the_results": {"notes": ["Sound, from the elastic constants by the DFT code's r²SCAN+rVV10: in a polycrystal 4.77 km/s lengthwise and 2.77 in shear, from a bulk modulus of 110 GPa, a shear modulus of 67.6 GPa and a density of 8.82 g/cm³. Its acoustic impedance is 42.0 MRayl.", "The three waves' speeds in km/s are 5.13, 2.50 and 2.50 along a. Over all directions they range from 2.50 to 5.13.", "Debye temperature: 362 K, from a mean speed of 3.05 km/s, which is over the single crystal's directions and weights the slowest waves most.", "Cahill's model gives 0.83 W/(m K) at 300 K for the conductivity that its lattice would have as a glass, which is roughly the least that it could have.", "In r²SCAN+rVV10 it is a metal, whose electrons carry and scatter heat, so Slack's estimate is left out."]}, "run_times": {"this_calculation": ["r²SCAN+rVV10 relaxation in a fixed cell for the elastic constants, 3 runs (2 atoms, 23×23×23 k-mesh, spin-polarised, 1 step): 21 to 35 s each on 16 vCPUs (Intel Xeon), summing to 90 s."]}}